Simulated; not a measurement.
{"formula": "Mn2Ru5", "space_group": "C2/c", "property": "relaxed structure and formation energy", "method": {"name": "r²SCAN", "program": "dft", "known_error": "On magnetic metals in our tests, it missed measured formation enthalpies by 0.08 eV per atom and volumes by 2% on average. Its competing phases and elements may have used any of our builds. Put on one zero, their energies agreed within 0.13 meV per atom in nine of ten, but about one magnetic run in fifty ended in another state."}, "notes": ["A learned potential took the relaxation's first steps, and DFT finished it. No distortion of lower symmetry was looked for, except any that an order of spins or orbitals brings, so the crystal may be unstable against one.", "The hull is built from a list of measured and predicted phases of these elements, in the same method. Most of those were relaxed by a learned potential and then loosely by DFT, which in a few left the potential's cell as it was.", "In our tests the cohesive energies of 22 transition metals missed by 0.4 eV per atom on average, and a compound carries its elements' errors in proportion.", "The states at the Fermi level are averaged over about 0.1 eV.", "A label such as Ru1 counts that element's sites, in the structure's order.", "The formation energy is relative to antiferromagnetic δ-Mn (lower in r²SCAN than its usual form) and hcp Ru.", "Our list of phases has no other structure of this formula, so none was compared.", "r²SCAN can give a metal moments that are too large, or that the real one lacks, and can choose the wrong order."], "structure": {"cell": {"a": 8.942, "b": 4.658, "c": 9.185, "beta": 100.68}, "sites": [["Mn", "8f", 0.0728, 0.0805, 0.3928], ["Ru", "4e", 0, 0.5864, 0.25], ["Ru", "8f", 0.1416, 0.4181, 0.0382], ["Ru", "8f", 0.2168, 0.0799, 0.6755]], "relaxed_in": "r²SCAN", "before_relaxation": {"source": "a calculated one from the Alexandria database", "space_group": "C2/c", "cell": {"a": 8.878, "b": 4.635, "c": 9.104, "beta": 100.43}, "sites": [["Mn", "8f", 0.0703, 0.0834, 0.3929], ["Ru", "4e", 0, 0.5769, 0.25], ["Ru", "8f", 0.1431, 0.4146, 0.0356], ["Ru", "8f", 0.2087, 0.0841, 0.6759]]}}, "values": {"formation_energy_eV_per_atom": -0.014, "energy_above_hull_meV_per_atom": 56, "cohesive_energy_eV_per_atom": 5.43, "band_gap_eV": 0.0, "states_at_fermi_level_per_eV_per_atom": 0.71, "unenhanced_sommerfeld_coefficient_mJ_per_K2_per_mol_of_atoms": 1.68, "density_g_per_cm3": 10.87, "volume_Å3_per_atom": 13.43, "magnetic_order": "antiferromagnetic", "kind_of_order_is_decided_in_this_method": true, "net_moment_μB_per_formula_unit": 0.0, "dimensions_of_bonding": 3, "is_polar": false, "nearest_neighbours_Å": {"Ru–Ru": 2.61, "Mn–Ru": 2.62}, "neighbours": {"Mn": "10 Ru at 2.62 to 2.72 Å and 2 Mn at 2.66 and 2.70 Å [anticuboctahedron]", "Ru1": "8 Ru at 2.62 to 2.71 Å and 4 Mn (2 at 2.67 and 2 at 2.72 Å) [anticuboctahedron]", "Ru2": "8 Ru at 2.61 to 2.71 Å and 4 Mn at 2.63 to 2.70 Å [anticuboctahedron]", "Ru3": "8 Ru at 2.62 to 2.71 Å and 4 Mn at 2.62 to 2.68 Å [anticuboctahedron]"}, "lowest_mixture_of_other_formulas": [{"formula": "MnRu", "space_group": "Pm-3m", "share_of_atoms": 0.571, "formation_energy_eV_per_atom": -0.122, "structure_is_by_analogy": true}, {"formula": "Ru", "share_of_atoms": 0.429}], "energy_above_that_mixture_meV_per_atom": 56}, "run_times": {"relaxation_and_ground_state": ["The learned potential PET-OMat, first guess at the structure, which DFT may not use (14 atoms): 11 s on 4 vCPUs (Intel Xeon).", "r²SCAN single point (14 atoms, 50 k-points, spin-polarised): 56 s on 4 vCPUs (Intel Xeon).", "r²SCAN single point (14 atoms, 288 k-points, spin-polarised, light settings): 65 s on 16 vCPUs (Intel Xeon).", "r²SCAN relaxation, 2 runs (spin-polarised): 68 s (28 atoms, 100 k-points, 5 steps) and 98 s (14 atoms, 240 k-points, 6 steps) on 16 vCPUs (Intel Xeon).", "r²SCAN single point, 12 runs (spin-polarised): from 18 s (14 atoms, 288 k-points, light settings) to 67 s (28 atoms, 252 k-points) on 16 vCPUs, summing to 6.4 min.", "r²SCAN single point with band energies (28 atoms, 252 k-points, bands at 184 k-points, spin-polarised): 81 s on 16 vCPUs (AMD EPYC).", "Together these used 3.2 vCPU-hours."]}}